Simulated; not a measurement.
{"formula": "ScPuBr4", "space_group": "P-1", "property": "band gap", "method": {"name": "HSE06, without phonons or spin–orbit coupling", "program": "dft", "known_error": "We have no test on such magnets, and in our tests on four magnetic dioxides of actinides HSE06 missed the measured gap by 0.3 eV on average."}, "notes": ["Whether the gap is direct is judged in the zone of the magnetic cell, which is twice as large as the crystal's primitive cell and folds its bands.", "Spin–orbit coupling, which is left out, splits the 5f bands of plutonium, and may change this gap markedly.", "HSE06 with spin–orbit coupling isn't set up here for magnets.", "The remaining notes are on the crystal's structure and ground state.", "A partly filled 5f shell has several states in r²SCAN, and a calculation can end in one that is up to 0.1 eV per atom above the lowest, with another gap and another ranking of the magnetic orders. An order of the 5f electrons can distort a crystal far more here than it really does: in our tests it strained a cubic one by 3.5%.", "r²SCAN puts the filled 5f levels of plutonium too high and the empty ones too low, so the real gap may be much wider than r²SCAN's, as it was by 1.5 to 2 eV in our tests of three dioxides.", "The ground state's two gaps alone don't show whether spin–orbit coupling has inverted the bands.", "r²SCAN+rVV10 can choose the wrong magnetic order, or give one to a crystal that really has none."], "caution": "The crystal's structure or ground state is in some doubt; see the notes after the results.", "structure": {"cell": {"a": 6.791, "b": 7.611, "c": 8.017, "alpha": 75.09, "beta": 88.18, "gamma": 64.02}, "sites": [["Sc", "2i", 0.4471, 0.9961, 0.2603], ["Pu", "1a", 0, 0, 0], ["Pu", "1b", 0, 0, 0.5], ["Br", "2i", 0.0201, 0.2851, 0.1779], ["Br", "2i", 0.0882, 0.2477, 0.688], ["Br", "2i", 0.4803, 0.7564, 0.0471], ["Br", "2i", 0.484, 0.7434, 0.5808]], "relaxed_in": "r²SCAN+rVV10", "starting_structure": "a calculated one from the Alexandria database"}, "values": {"band_gap_eV": 0.69, "gap_type": "indirect", "least_direct_gap_eV": 0.88, "band_gap_with_spin_orbit_eV": null}, "ground_state": {"method": "r²SCAN+rVV10", "program": "dft", "energy_above_hull_meV_per_atom": 52, "band_gap_eV": 0.12, "band_gap_with_spin_orbit_eV": 0.07, "magnetic_order": "antiferromagnetic", "kind_of_order_is_decided_in_this_method": false}, "notes_on_the_results": {"notes": ["The remaining notes are on the crystal's structure and ground state.", "The crystal's relaxation began in space group C2/m with 6 atoms in the primitive cell, and didn't keep that symmetry.", "The ground state's moments on plutonium are the spins alone, without the orbital moments that spin–orbit coupling brings. The real moments on plutonium, and their order, may be quite different, or they may vanish.", "Against the structure on which the magnetic orders were first compared, the lowest one's relaxation strains the crystal by up to 3.9% and shifts atoms by up to 0.38 Å."]}, "run_times": {"this_property": ["HSE06 single point with band energies, 3 runs (24 atoms, 12 k-points, spin-polarised): from 29 min to 66 min (both of those: bands at 6 k-points) on 32 vCPUs (Intel Xeon), summing to 2.4 h.", "PBEsol+U single point, 2 runs (24 atoms, 4 k-points, spin-polarised): 38 s to 11 min each on 4 vCPUs (Intel Xeon).", "PBEsol+U search for the lowest filling of the orbitals (24 atoms, 4 k-points, spin-polarised, light settings): 96 s on 4 vCPUs (Intel Xeon).", "Together these used 78 vCPU-hours."]}}